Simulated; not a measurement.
{"formula": "BaSrPt4", "space_group": "F-43m", "property": "Bader charges", "method": {"name": "r²SCAN, with Bader's analysis of the density", "program": "our DFT code", "known_error": "In our tests on over 100 crystals, our DFT code's and VASP's mean charges of an element differed by 0.01 e in the median, and by about 0.3 e at most, in perchlorates, where our DFT code's match a calculation with all the electrons."}, "notes": ["A Bader charge is not an oxidation state: in a salt it's usually smaller, and in an alloy it also counts how the atoms share the space.", "Our own script averages the atoms' charges, and gives any maximum of the density on a bond between two like atoms of a non-metal or metalloid to those atoms.", "Electrons between the atoms, as in an electride, count as an atom's unless the density has a maximum there.", "The values leave out spin–orbit coupling."], "values": {"mean_charges_e": {"Ba": 1.22, "Sr": 1.4, "Pt": -0.66}, "mean_basin_volumes_Å3": {"Ba": 21.6, "Sr": 16.6, "Pt": 21.3}}, "structure": {"cell": {"a": 7.907}, "sites": [["Ba", "4a", 0, 0, 0], ["Sr", "4c", 0.25, 0.25, 0.25], ["Pt", "16e", 0.6247, 0.6247, 0.6247]], "relaxed_in": "r²SCAN", "starting_structure": "a calculated one from the Alexandria database"}, "ground_state": {"method": "r²SCAN", "program": "our DFT code", "energy_above_hull_meV_per_atom": 16, "magnetic_order": "none"}, "run_times": {"this_property": ["Our DFT code, r²SCAN single point with Bader charges (6 atoms, 9×9×9 k-mesh): 13 s on 4 vCPUs (AMD EPYC)."]}}